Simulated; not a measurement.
{"formula": "C13H10BrN5O8", "space_group": "P1", "property": "orbital make-up of the electronic states", "method": {"name": "r²SCAN+rVV10, with Löwdin's projections of the states", "program": "our DFT code", "known_error": "In our tests on 61 crystals, our DFT code and VASP agreed within 0.05 eV on a centre and 1 point on a share nine times in ten, but another choice of orbitals often changes a share by 10 to 60% of itself, and typically moves a centre by 0.1 eV, or by 0.3 for an early metal's d and 0.7 for a metal's p."}, "notes": ["Our DFT code projects the states on free atoms' orbitals, made orthogonal by Löwdin's method, and our own script averages over energy, so counts and shares are approximate.", "A shell's centre is the mean energy of the middle 80% of its filled states, over all its element's atoms, and its marks are the means around their 10% and 90% points. Its count includes its share of the bonds, so a formally empty shell has one too.", "What a shell has below the lowest energy that is counted, as in the 2s bands of N, O and F, is left out, so its count can be short.", "Energies are from the valence-band top, and states are counted down to −12 eV. A shell may have gaps between its marks, so its centre is a mean and needn't be a level. Weight in a distant band can pull a mark far out, and the centre too.", "The shares of the highest filled and the lowest empty state are means over any states that are degenerate with them. Those within 0.3 eV can differ, since a flatter band nearby can outweigh that state.", "The rest of the states lies in shells that aren't named, such as most elements' outer s, or in no orbital, as between the atoms.", "These states are calculated without spin–orbit coupling, which would split Br 4p.", "The remaining notes are on the crystal's structure and ground state.", "In a crystal of molecules, the gap in r²SCAN+rVV10 was typically 35 to 45% narrower than by G₀W₀ in our tests."], "caution": "The crystal's structure or ground state is in some doubt; see the notes after the results.", "values": {"filled_shells": {"C 2p": {"electrons_per_atom": 2.5, "centre_eV": -5.35, "lower_mark_eV": -9.2, "upper_mark_eV": -1.5}, "H 1s": {"electrons_per_atom": 0.6, "centre_eV": -6.08, "lower_mark_eV": -9.9, "upper_mark_eV": -3.5}, "O 2p": {"electrons_per_atom": 4.4, "centre_eV": -3.3, "lower_mark_eV": -8.1, "upper_mark_eV": -0.7}, "N 2p": {"electrons_per_atom": 2.5, "centre_eV": -6.95, "lower_mark_eV": -9.6, "upper_mark_eV": -2.1}, "Br 4p": {"electrons_per_atom": 4.9, "centre_eV": -2.32, "lower_mark_eV": -5.6, "upper_mark_eV": -0.9}}, "shares_within_0.3_eV_of_the_valence_band_top_percent": {"O 2p": 56, "C 2p": 40, "N 2p": 2, "H 1s": 1, "the rest": 2}, "shares_within_0.3_eV_of_the_conduction_band_bottom_percent": {"O 2p": 40, "C 2p": 33, "N 2p": 24, "the rest": 3}, "shares_of_the_highest_filled_state_percent": {"C 2p": 53, "O 2p": 43, "N 2p": 2, "the rest": 2}, "shares_of_the_lowest_empty_state_percent": {"O 2p": 39, "C 2p": 35, "N 2p": 23, "the rest": 3}}, "structure": {"cell": {"a": 4.655, "b": 6.941, "c": 12.134, "alpha": 91.05, "beta": 94.6, "gamma": 100.18}, "sites": [["C", "1a", 0, 0, 0], ["C", "1a", -0.0043, 0.4297, 0.1846], ["C", "1a", 0.046, 0.499, 0.7836], ["C", "1a", 0.0702, 0.3586, 0.7031], ["C", "1a", 0.2077, 0.6103, 0.3606], ["C", "1a", 0.1797, 0.4478, 0.2801], ["C", "1a", 0.7163, 0.627, 0.6554], ["C", "1a", 0.8054, 0.7855, 0.8402], ["C", "1a", 0.821, 0.7244, 0.2369], ["C", "1a", 0.8189, 0.5682, 0.1627], ["C", "1a", 0.8642, 0.6347, 0.7594], ["C", "1a", 0.9191, 0.3562, 0.5998], ["C", "1a", 1.0032, 0.7417, 0.3325], ["H", "1a", -0.0141, 0.3067, 0.1279], ["H", "1a", 0.1629, 0.4986, 0.8646], ["H", "1a", 0.2144, 0.807, 0.9148], ["H", "1a", 0.1208, 0.1391, -0.0265], ["H", "1a", 0.5708, 0.7262, 0.6299], ["H", "1a", 0.6271, 0.4931, 0.505], ["H", "1a", 0.6787, 0.8302, 0.2208], ["H", "1a", 0.7721, 0.0131, 1.0059], ["H", "1a", 0.9241, 0.2498, 0.5336], ["H", "1a", 1.0999, 0.9683, 0.0803], ["O", "1a", 0.3938, 0.641, 0.4411], ["O", "1a", 0.3795, 0.1888, 0.2198], ["O", "1a", 0.4487, 0.6602, 0.0515], ["O", "1a", 0.5702, 0.8458, 0.8286], ["O", "1a", 0.466, 0.2802, 0.3923], ["O", "1a", 0.6357, 0.414, -0.004], ["O", "1a", 0.8896, 0.0431, 0.3712], ["O", "1a", 1.0556, 0.886, 0.5074], ["N", "1a", 0.0144, 0.8435, 0.9215], ["N", "1a", 0.3535, 0.2968, 0.2986], ["N", "1a", 0.6237, 0.5458, 0.0641], ["N", "1a", 0.7498, 0.4913, 0.5804], ["N", "1a", 0.9843, 0.9013, 0.4089], ["Br", "1a", 0.2962, 0.165, 0.7368]], "relaxed_in": "r²SCAN+rVV10", "starting_structure": "a measured one from the Crystallography Open Database"}, "ground_state": {"method": "r²SCAN+rVV10", "program": "our DFT code", "energy_above_hull_meV_per_atom": 483, "magnetic_order": "none"}, "notes_on_the_results": {"notes": ["The remaining notes are on the crystal's structure and ground state.", "The crystal's relaxation moved far from the starting structure.", "Its volume ends 7% smaller than in the measured structure from which it began. The calculation leaves out thermal and zero-point expansion."]}, "run_times": {"this_property": ["Our DFT code, r²SCAN+rVV10 single point with density of states (37 atoms, 72 k-points, 480-point k-mesh for the density of states): 2.4 min on 16 vCPUs (AMD EPYC)."]}}